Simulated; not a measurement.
{"formula": "C12H8N2O4Pd", "space_group": "P2_1/c", "property": "band gap", "method": {"name": "HSE06, without phonons or spin–orbit coupling, but for the values that name the coupling", "program": "dft", "known_error": ""}, "notes": ["If this gap lies between the filled and the empty d levels of Pd, excitations within that shell can absorb light far below it.", "Coordinates of k are in the reciprocal axes of the conventional cell."], "values": {"band_gap_eV": 3.53, "gap_type": "direct", "valence_top_at": "zone-boundary point k = (0.5, 0, 0)", "conduction_bottom_at": "zone-boundary point k = (0.5, 0, 0)", "least_direct_gap_eV": 3.53, "band_gap_with_spin_orbit_eV": 3.5}, "structure": {"cell": {"a": 3.576, "b": 12.708, "c": 11.463, "beta": 90.31}, "sites": [["N", "4e", 0.1923, 0.0399, 0.1574], ["H", "4e", 0.2742, 0.2302, 0.7972], ["H", "4e", 0.3256, 0.6083, 0.7166], ["H", "4e", 0.4067, 0.0437, 0.5966], ["H", "4e", 0.4259, 0.6514, 0.0541], ["Pd", "2a", 0, 0, 0], ["C", "4e", 0.0093, 0.2088, 0.0818], ["C", "4e", 0.1761, 0.1442, 0.1783], ["C", "4e", 0.3024, 0.1861, 0.2824], ["C", "4e", 0.3309, 0.5254, 0.7379], ["C", "4e", 0.4597, 0.1195, 0.3656], ["C", "4e", 0.4725, 0.0122, 0.3428], ["O", "4e", 0.0262, 0.6957, 0.9081], ["O", "4e", 0.096, 0.6557, 0.5099]], "relaxed_in": "r²SCAN+rVV10", "starting_structure": "a measured one from the Crystallography Open Database"}, "ground_state": {"method": "r²SCAN+rVV10", "program": "dft", "energy_above_hull_meV_per_atom": 230, "band_gap_eV": 2.26, "magnetic_order": "none"}, "notes_on_the_results": {"notes": ["The gap with spin–orbit coupling is HSE06's, less the 0.03 eV that the coupling takes from the gap in r²SCAN on this structure."]}, "run_times": {"this_property": ["HSE06 single point with band energies (54 atoms, 24 k-points, bands at 5 k-points): 34 s on 32 vCPUs (Intel Xeon).", "r²SCAN single point (54 atoms, 16 k-points): 15 s on 4 vCPUs (AMD EPYC).", "r²SCAN single point (54 atoms, 90 k-points): 39 s on 16 vCPUs (Intel Xeon).", "r²SCAN single point with band energies, 2 runs (54 atoms, 16 k-points): 16 s (bands at 5 k-points) and 36 s (bands at 76 k-points) on 16 vCPUs (Intel Xeon).", "r²SCAN+SOC single point with band energies (54 atoms, 16 k-points, with a search for the band edges over many further k-points): 40 s on 16 vCPUs (Intel Xeon).", "Together these used 54 vCPU-minutes.", "Of these, the runs added for a study of the band edges with spin–orbit coupling (methods run: r²SCAN, r²SCAN+SOC) used 36 vCPU-minutes.", "A calculation may also rest on runs that weren't added for it."]}}